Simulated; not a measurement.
{"formula": "Rb2BeGeCl6", "space_group": "R3m", "property": "electric field gradients and quadrupole couplings", "method": {"name": "r²SCAN+rVV10", "program": "dft", "known_error": "In our tests on 74 crystals, 83 quadrupole couplings of various elements lay typically 10% from the measured ones, and within 25% four times in five, though small ones can be far off."}, "notes": ["The gradients are for atoms at rest. Vzz is the tensor's principal value of largest size. A coupling is the size of eQVzz/h, for the isotope's tabulated quadrupole moment Q (Stone, IAEA, INDC(NDS)-0833, 2021). A site's number counts its element's sites in the structure's order.", "The remaining notes are on the crystal's structure and ground state.", "The gap of a halide in r²SCAN+rVV10 is typically 25 to 35% too narrow, by our tests."], "values": {"sites": {"Rb1": {"Vzz_1e21_V_per_m2": 0.63, "asymmetry": 0.0, "isotope": "87Rb", "quadrupole_coupling_size_MHz": 2.03, "highest_NQR_line_MHz": 1.02}, "Rb2": {"Vzz_1e21_V_per_m2": 2.97, "asymmetry": 0.0, "isotope": "87Rb", "quadrupole_coupling_size_MHz": 9.59, "highest_NQR_line_MHz": 4.79}, "Be": {"Vzz_1e21_V_per_m2": 0.98, "asymmetry": 0.0, "isotope": "9Be", "quadrupole_coupling_size_MHz": 1.25, "highest_NQR_line_MHz": 0.625}, "Ge": {"Vzz_1e21_V_per_m2": -7.87, "asymmetry": 0.0, "isotope": "73Ge", "quadrupole_coupling_size_MHz": 37.3, "highest_NQR_line_MHz": 6.22}, "Cl1": {"Vzz_1e21_V_per_m2": 11.6, "asymmetry": 0.07, "Vzz_axis": "towards a neighbouring Ge", "isotope": "35Cl", "quadrupole_coupling_size_MHz": 22.9, "highest_NQR_line_MHz": 11.5}, "Cl2": {"Vzz_1e21_V_per_m2": 8.27, "asymmetry": 0.41, "Vzz_axis": "towards a neighbouring Be", "isotope": "35Cl", "quadrupole_coupling_size_MHz": 16.3, "highest_NQR_line_MHz": 8.39}}}, "structure": {"cell": {"a": 7.07, "c": 19.747}, "sites": [["Rb", "3a", 0, 0, 0], ["Rb", "3a", 0, 0, 0.4952], ["Be", "3a", 0, 0, 0.7039], ["Ge", "3a", 0, 0, 0.2436], ["Cl", "9b", 0.1689, 0.8311, 0.8494], ["Cl", "9b", 0.1775, 0.8225, 0.3604]], "relaxed_in": "r²SCAN+rVV10", "starting_structure": "a calculated one from the Alexandria database"}, "ground_state": {"method": "r²SCAN+rVV10", "program": "dft", "energy_above_hull_meV_per_atom": 55, "magnetic_order": "none"}, "notes_on_the_results": {"notes": ["By Löwdin's projections, Cl1's p orbital along the axis of Vzz holds 1.64 electrons, and the two across it 1.92 each on average; Cl2's p orbital along the axis of Vzz holds 1.71 electrons, and the two across it 1.88 each on average. These counts move charge from anions to cations, so they compare only between sites with like neighbours, and to about 0.03 electron. In our tests such counts followed large changes of a gradient, but not always those of about 10%.", "The remaining notes are on the crystal's structure and ground state.", "The crystal's relaxation began in space group R3 with 10 atoms in the primitive cell, and ended within 0.03 Å of the higher symmetry of space group R3m."]}, "run_times": {"this_property": ["r²SCAN+rVV10 single point with electric field gradients (10 atoms, 162 k-points): 16 s on 4 vCPUs (AMD EPYC).", "r²SCAN+rVV10 single point (10 atoms, 162 k-points): 23 s on 4 vCPUs (AMD EPYC).", "Together these used 2.6 vCPU-minutes."]}}